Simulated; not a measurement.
{"formula": "YCuSnSeS2", "space_group": "Cmcm", "property": "Mössbauer parameters", "of": {"nucleus": "119Sn"}, "method": {"name": "r²SCAN", "program": "dft", "known_error": "In our tests its isomer shifts missed 27 measured ones by 0.12 mm/s on average, and its splittings were typically a quarter off, and too large for tin(II)."}, "notes": ["The parameters are for atoms at rest. Velocities are for the γ ray of 23.87 keV. The splitting has the sign of eQVzz, for the excited level's tabulated quadrupole moment Q of −132 mb (Stone, IAEA, INDC(NDS)-0833, 2021).", "The isomer shift is against CaSnO₃ or SnO₂, from the density at the nucleus by a straight line that is fitted to the measured shifts of 27 sites. How well it ranks similar crystals hasn't been tested.", "Spin–orbit coupling is left out, which can move the gradients at and beside Sn. In our tests it moved some heavy elements' by next to nothing, and Bi's in Bi₂Se₃ by over half.", "The remaining notes are on the crystal's structure and ground state.", "r²SCAN puts Cu's and Ag's filled d levels too high, so such a compound's gap is typically 0.6 to 1.1 eV too narrow, and can close."], "structure": {"cell": {"a": 3.921, "b": 13.015, "c": 10.552}, "sites": [["Y", "4a", 0, 0, 0], ["Cu", "4c", 0, 0.469, 0.25], ["Sn", "4c", 0, 0.7706, 0.25], ["Se", "4c", 0, 0.0882, 0.25], ["S", "8f", 0, 0.3652, 0.0737]], "relaxed_in": "r²SCAN", "starting_structure": "a calculated one from the Open Quantum Materials Database"}, "values": {"sites": {"Sn": {"isomer_shift_mm_per_s": 4.03, "quadrupole_splitting_mm_per_s": -0.4, "Vzz_1e21_V_per_m2": 4.67, "asymmetry": 0.38, "Vzz_axis": "along c"}}}, "ground_state": {"method": "r²SCAN", "program": "dft", "energy_above_hull_meV_per_atom": 81, "magnetic_order": "none"}, "notes_on_the_results": {"notes": ["By Löwdin's projections, Sn's valence shell holds 1.94 s and 1.50 p electrons, of which the p orbital along the axis of Vzz holds 0.45 electrons, and the two across it 0.53 each on average. These counts move charge from anions to cations, so they compare only between sites with like neighbours, and to about 0.03 electron. In our tests an imbalance of under 0.2 electron followed the gradient poorly. In a few test crystals an s electron was worth about +3.6 mm/s of shift, and a p electron −0.4."]}, "run_times": {"this_property": ["r²SCAN single point with electric field gradients (12 atoms, 180 k-points): 21 s on 4 vCPUs (AMD EPYC).", "r²SCAN single point (12 atoms, 180 k-points): 32 s on 4 vCPUs (AMD EPYC).", "Together these used 3.5 vCPU-minutes."]}}